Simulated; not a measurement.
{"formula": "CaSnF6", "space_group": "Fm-3m", "property": "point defect", "of": {"defect": "interstitial F"}, "method": {"name": "HSE06 supercell at one k-point, with the atoms held where r²SCAN left them after a search in PBEsol, and corrected for its size", "program": "VASP 6.6.1, with our DFT code for the band gap and the permittivities, and pydefect 0.10.1 for the correction", "known_error": "This sort of defect wasn't checked systematically, but donors' levels deeper than 0.1 eV were 0.3 eV from measured ones on average, and anion vacancies' 0.5 eV."}, "notes": ["Charges from +1 to −1 were calculated, in a supercell of 48 atoms whose images lie 10.3 Å apart. There, at one mean-value k-point, away from Γ, VASP relaxed nine defect structures with PBEsol, and then, with r²SCAN, the best at each charge that the defect held. A relaxation stops, often at its first step in the second functional, once it is predicted to gain under 4 meV more in the first or 8 meV in the second, and that gain is counted. One that runs out of steps may have up to 50 meV left. The size correction (after Kumagai and Oba) uses a static permittivity of 4.4.", "VASP then ran HSE06 on three of the defect's structures and on the perfect cell, with the atoms held. Those are the states that were stable in r²SCAN or might become so, and the hybrid hasn't tested any other charge. The valence-band top is the perfect cell's highest level, moved by r²SCAN's step from its k-point to the true top, and the gap of 8.1 eV is HSE06's by our DFT code. These values leave out spin–orbit coupling, which hardly changes the ground state's gap.", "Each charge's spin was chosen at a k-point that splits degenerate levels, and in PBEsol unless another came close there, so a higher one may be the true one. Only its likeliest places were calculated, so a lower one may have been missed. Only the nearest neighbours are listed, so longer bonds may be left out.", "The remaining notes are on the crystal's structure and ground state.", "The gap of a halide in r²SCAN is typically 25 to 35% too narrow, by our tests."], "caution": "Some of these results are doubtful; see the notes after them.", "structure": {"cell": {"a": 8.427}, "sites": [["Ca", "4a", 0, 0, 0], ["Sn", "4b", 0.5, 0.5, 0.5], ["F", "24e", 0.2664, 0, 0]], "relaxed_in": "r²SCAN", "starting_structure": "a calculated one from the Materials Project"}, "values": {"host_band_gap_eV": 8.1, "stable_charges": [1, 0, -1], "transition_levels": [{"charges": "+1/0", "above_valence_band_eV": 0.74, "below_conduction_band_eV": 7.36}, {"charges": "0/-1", "above_valence_band_eV": 2.91, "below_conduction_band_eV": 5.19}]}, "ground_state": {"method": "r²SCAN", "program": "our DFT code", "energy_above_hull_meV_per_atom": 0, "magnetic_order": "none"}, "notes_on_the_results": {"notes": ["As the Fermi level rises through the gap, the defect's charge goes from +1 to 0, then −1. (+1/0) lies 0.74 eV above the valence-band top and 7.36 eV below the conduction-band bottom. (0/−1) lies 2.91 eV above the valence-band top and 5.19 eV below the conduction-band bottom.", "Counting from the valence-band top, the study from r²SCAN's energies, in the same gap, has (+1/0) at 0.94 eV; (0/−1) at 2.96 eV.", "At a charge of −1, it has 1 Sn at 2.06 Å, 1 Ca at 2.30 Å and 2 F at 2.37 to 2.44 Å, and one F atom has moved 1.2 Å away from it. At a charge of 0, with one unpaired electron and 96% of the atoms' spin on two F, it has 1 F at 1.94 Å and 1 Sn at 2.20 Å, and one F atom has moved 1.0 Å away from it. At a charge of +1, it has 2 F at 1.70 to 1.74 Å.", "At a charge of +1, HSE06 leaves a force of 1.0 eV/Å, net of any in the perfect cell, on an atom, so that state might gain up to some tenths of an eV by relaxing.", "In r²SCAN another spin lay about as low at a charge of +1. The hybrid wasn't run with that spin, so such a charge may be more stable than it seems here.", "In the study in r²SCAN, the last hole at a charge of +1 is bound hardly more deeply, if at all, than one that traps itself in the perfect crystal, which gains 1.73 eV with its self-interaction avoided. So it may belong or pass to the host, and that charge may not be stable. HSE06 often makes so wide a gap too narrow, by a few tenths of an eV or, in the widest, by over 2 eV, so levels may lie further from one edge or both than is given, and one just inside the true gap may be missed.", "Another form of this crystal is 2 meV per atom lower, so this one may be unstable to a distortion that this supercell can't hold."]}, "run_times": {"this_property": ["Our DFT code, HSE06 single point (8 atoms, 4×4×4 k-mesh): 12 s on 16 vCPUs (AMD EPYC).", "Our DFT code, r²SCAN single point with band energies (8 atoms, 5×5×5 k-mesh, bands at 4 k-points): 5 s on 4 vCPUs (AMD EPYC).", "Our DFT code, r²SCAN DFPT Γ-point phonons, permittivity and Born charges with their ground state (8 atoms, 4×4×4 k-mesh, further k-points of its own for the field's response): 27 s on 4 vCPUs (AMD EPYC).", "pydefect, finite-size charge corrections, 12 runs: 2 to 3 s each on 4 vCPUs (AMD EPYC), summing to 26 s.", "Its runs, timed or not, include those on the perfect crystal, and the semilocal search for the defect's structures."]}}